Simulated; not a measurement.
{"material": "amorphous Si₂Y₂O₇ on monolayer WSe₂", "family": "amorphous insulators on monolayer channels", "design": {"channel": "WSe2", "host": "Y", "guest": "Si", "share": 0.5, "nitrogen": 0}, "what": "one cell of amorphous Si₂Y₂O₇", "formula": "Y20O70Si20", "method": "Quenched from the melt with the learned potential PET-MAD, which also gave the vibrations, and relaxed with its cell in r²SCAN (our DFT code). The gap with vibrations is from one snapshot, so its difference from the gap at rest is noisy. A gap is at Γ. It passes over one filled level for every 20 anions, and up to as many empty ones that are spread over fewer than ten atoms. The optical permittivity is from r²SCAN in VASP.", "check_against_measurements": {"summary": "This method failed its check, against 20 barriers for holes by photoemission on MoS₂ and WS₂ of one or more layers. A change of insulator was 1.31 eV off (root mean square), where 0.5 was allowed and predicting no change gives 1.28. The values were 1.0 eV off, and the worst, one each of TiO₂ and ZnO, 2.5 eV. Three changes of channel on silica were 0.95 eV off, against 0.57. Six conduction edges by internal photoemission were from 0.4 eV too low to 1.4 eV too high. These figures are from before hydrogen was tethered to the anions in the melt. The channel's gap, which the barrier for electrons subtracts, is unchecked, as are the density, the permittivity and the bonds.", "properties": {}}, "caveats": ["By our own rule, a cell is partly crystallised if its cations' strongest Bragg peak is over half a perfect crystal's. Glassy ones have 0.15 to 0.4 of it, and some lie between.", "The hybrid's gaps of these glasses can miss those of real films by about 2 eV either way. Silica's is 9.9 eV against a measured 8.9 (Afanas'ev and Stesmans, 2000)."], "quench_ps": 13.8, "partly_crystallised": false, "density_g_cm3": 3.764, "optical_permittivity_zz": 2.964, "gap_ev": {"r2scan": 4.839, "hse06": 5.887, "dielectric_dependent_pbe0": 7.452, "dielectric_dependent_pbe0_with_vibrations": 7.019}, "cations": {"Si": {"anions_around": 4.0, "median_bond_angstrom": 1.631}, "Y": {"anions_around": 6.65, "median_bond_angstrom": 2.329}}, "largest_force_left_ev_angstrom": 0.06, "structure_from_learned_potential": {"lattice_angstrom": [[11.56, 0.0, 0.0], [0.0, 11.56, 0.0], [0.0, 0.0, 11.56]], "sites_fractional": [["Si", 0.3966, 0.9995, 0.428], ["O", 0.3513, 0.011, 0.7337], ["O", 0.806, 0.7644, 0.9067], ["Y", 0.7486, 0.0691, 0.1572], ["O", 0.8758, 0.1188, 0.3029], ["Y", 0.5114, 0.2496, 0.3632], ["O", 0.1887, 0.9177, 0.8468], ["O", 0.1836, 0.7045, 0.0859], ["Y", 0.0244, 0.2585, 0.2754], ["O", 0.2281, 0.2048, 0.6924], ["O", 0.0629, 0.8126, 0.2513], ["O", 0.6239, 0.375, 0.035], ["O", 0.8684, 0.6001, 0.7534], ["Y", 0.0951, 0.5152, 0.1416], ["O", 0.9848, 0.0205, 0.7115], ["Si", 0.8378, 0.7716, 0.0473], ["O", 0.5695, 0.7592, 0.0068], ["Y", 0.0517, 0.3016, 0.6236], ["O", 0.5967, 0.9605, 0.7414], ["O", 0.6121, 0.6671, 0.2957], ["Y", 0.3513, 0.3743, 0.6383], ["O", 0.1846, 0.379, 0.519], ["O", 0.6186, 0.2614, 0.8228], ["Y", 0.8288, 0.4543, 0.0371], ["O", 0.2829, 0.5552, 0.6465], ["Si", 0.3319, 0.1198, 0.6491], ["O", 0.7605, 0.8846, 0.0832], ["Si", 0.073, 0.0643, 0.0784], ["O", 0.1504, 0.9408, 0.0883], ["Y", 0.5367, 0.7899, 0.6558], ["O", 0.9683, 0.3777, 0.157], ["O", 0.0932, 0.3626, 0.7945], ["Y", 0.5588, 0.4451, 0.8694], ["Si", 0.6376, 0.4071, 0.5648], ["Y", 0.484, 0.5651, 0.3811], ["O", 0.699, 0.8357, 0.5081], ["Si", 0.0085, 0.7216, 0.3431], ["Si", 0.7403, 0.2162, 0.8754], ["O", 0.8181, 0.6288, 0.5301], ["O", 0.5343, 0.4355, 0.6565], ["O", 0.9444, 0.2256, 0.481], ["O", 0.7562, 0.0605, 0.4964], ["Si", 0.3122, 0.985, 0.8665], ["O", 0.6757, 0.9542, 0.3066], ["O", 0.9054, 0.8326, 0.6061], ["Y", 0.1992, 0.2531, 0.8977], ["Si", 0.0969, 0.8095, 0.1147], ["O", 0.8002, 0.6626, 0.1249], ["O", 0.9779, 0.0031, 0.4795], ["O", 0.4237, 0.5294, 0.0036], ["Si", 0.3135, 0.4778, 0.9395], ["Si", 0.8861, 0.1046, 0.4406], ["O", 0.4545, 0.69, 0.5207], ["Si", 0.9998, 0.9387, 0.6026], ["O", 0.9817, 0.4783, 0.6181], ["O", 0.9752, 0.8028, 0.0429], ["Si", 0.7584, 0.6595, 0.8249], ["O", 0.174, 0.3842, 0.2921], ["O", 0.281, 0.5641, 0.3846], ["O", 0.2904, 0.7684, 0.7054], ["O", 0.4058, 0.8257, 0.167], ["Y", 0.6088, 0.9257, 0.9311], ["Y", 0.0516, 0.5486, 0.8151], ["O", 0.1333, 0.1495, 0.1692], ["O", 0.6405, 0.4854, 0.4493], ["O", 0.557, 0.0029, 0.0986], ["O", 0.9884, 0.5422, 0.9855], ["O", 0.0788, 0.1171, 0.9449], ["Y", 0.7766, 0.5846, 0.31], ["Si", 0.6677, 0.9601, 0.4424], ["O", 0.4584, 0.6515, 0.7896], ["O", 0.5356, 0.995, 0.4893], ["O", 0.4028, 0.8974, 0.9258], ["O", 0.4456, 0.2002, 0.6488], ["O", 0.7598, 0.4314, 0.6334], ["Y", 0.3762, 0.0029, 0.1316], ["O", 0.8735, 0.7705, 0.3785], ["Si", 0.1626, 0.8279, 0.742], ["Si", 0.8563, 0.5325, 0.6291], ["O", 0.5129, 0.4022, 0.248], ["Si", 0.2484, 0.4275, 0.402], ["O", 0.1322, 0.887, 0.616], ["Si", 0.3283, 0.6356, 0.7482], ["O", 0.3175, 0.0755, 0.5174], ["O", 0.7405, 0.4327, 0.2124], ["O", 0.381, 0.3746, 0.4353], ["O", 0.7314, 0.0957, 0.9561], ["Y", 0.2639, 0.7246, 0.4965], ["O", 0.3424, 0.8762, 0.414], ["O", 0.3585, 0.3857, 0.8413], ["Y", 0.3885, 0.7235, 0.0111], ["O", 0.9802, 0.5988, 0.2817], ["O", 0.6272, 0.2726, 0.5199], ["O", 0.711, 0.5515, 0.8982], ["O", 0.834, 0.2987, 0.933], ["Y", 0.6286, 0.1323, 0.6665], ["O", 0.4149, 0.0809, 0.3143], ["O", 0.3127, 0.0964, 0.9503], ["Si", 0.6249, 0.361, 0.1729], ["O", 0.0766, 0.7301, 0.7767], ["O", 0.6816, 0.7102, 0.724], ["Si", 0.8268, 0.7693, 0.5123], ["O", 0.8008, 0.1554, 0.7604], ["O", 0.0828, 0.7145, 0.4566], ["O", 0.2553, 0.5922, 0.8676], ["Y", 0.9149, 0.0473, 0.8794], ["O", 0.9346, 0.046, 0.0833], ["O", 0.2156, 0.415, 0.0142], ["Y", 0.598, 0.8141, 0.1833], ["O", 0.6395, 0.2259, 0.2184]]}, "structure_after_r2scan": {"lattice_angstrom": [[11.501, -0.026, 0.016], [-0.026, 11.5, 0.183], [0.016, 0.183, 11.543]], "sites_fractional": [["Si", 0.3955, 0.9995, 0.4248], ["O", 0.3519, 0.0037, 0.7278], ["O", 0.8075, 0.7721, 0.9018], ["Y", 0.7487, 0.074, 0.1552], ["O", 0.8768, 0.1232, 0.3005], ["Y", 0.5063, 0.248, 0.3703], ["O", 0.1884, 0.9136, 0.8465], ["O", 0.1828, 0.7085, 0.0905], ["Y", 0.0309, 0.253, 0.2669], ["O", 0.2259, 0.1975, 0.6871], ["O", 0.0535, 0.8165, 0.2466], ["O", 0.6201, 0.3721, 0.0368], ["O", 0.8688, 0.6005, 0.7568], ["Y", 0.0947, 0.5191, 0.1449], ["O", 0.9818, 0.0139, 0.7047], ["Si", 0.8398, 0.7753, 0.0435], ["O", 0.5705, 0.7603, 0.0091], ["Y", 0.0482, 0.2906, 0.6324], ["O", 0.6003, 0.9612, 0.7403], ["O", 0.6119, 0.6651, 0.2951], ["Y", 0.3402, 0.3718, 0.6488], ["O", 0.178, 0.3801, 0.5247], ["O", 0.6276, 0.2631, 0.8187], ["Y", 0.8274, 0.4602, 0.0387], ["O", 0.277, 0.5565, 0.6531], ["Si", 0.3333, 0.1184, 0.6458], ["O", 0.7625, 0.8876, 0.0785], ["Si", 0.0723, 0.0666, 0.0647], ["O", 0.1528, 0.9464, 0.0885], ["Y", 0.5337, 0.791, 0.6545], ["O", 0.9664, 0.3804, 0.1614], ["O", 0.1113, 0.3618, 0.7947], ["Y", 0.5609, 0.444, 0.8675], ["Si", 0.6329, 0.4078, 0.569], ["Y", 0.4815, 0.565, 0.3851], ["O", 0.6967, 0.8342, 0.5074], ["Si", 0.0043, 0.723, 0.3428], ["Si", 0.7522, 0.2212, 0.8714], ["O", 0.8179, 0.6247, 0.5331], ["O", 0.5255, 0.4346, 0.6555], ["O", 0.9473, 0.2229, 0.4814], ["O", 0.7565, 0.0598, 0.4942], ["Si", 0.3118, 0.9832, 0.8625], ["O", 0.6772, 0.955, 0.3045], ["O", 0.9057, 0.8272, 0.6035], ["Y", 0.1951, 0.2526, 0.9193], ["Si", 0.0958, 0.8144, 0.1127], ["O", 0.806, 0.6634, 0.1223], ["O", 0.9788, 0.9994, 0.4726], ["O", 0.4267, 0.5302, 0.0104], ["Si", 0.3166, 0.4766, 0.9484], ["Si", 0.8874, 0.1047, 0.4385], ["O", 0.4535, 0.6899, 0.5212], ["Si", 0.0007, 0.9337, 0.5974], ["O", 0.9755, 0.4684, 0.6293], ["O", 0.9777, 0.8119, 0.0329], ["Si", 0.7593, 0.6647, 0.8238], ["O", 0.1745, 0.3814, 0.2953], ["O", 0.2774, 0.5639, 0.3862], ["O", 0.2957, 0.7691, 0.7082], ["O", 0.4075, 0.8264, 0.17], ["Y", 0.6087, 0.9277, 0.9298], ["Y", 0.0548, 0.5436, 0.8132], ["O", 0.1393, 0.1685, 0.1309], ["O", 0.6416, 0.4883, 0.4523], ["O", 0.5593, 0.0058, 0.0945], ["O", 0.9921, 0.5431, 0.9855], ["O", 0.0712, 0.106, 0.9258], ["Y", 0.7747, 0.5795, 0.3132], ["Si", 0.6679, 0.9605, 0.4404], ["O", 0.4623, 0.6444, 0.7881], ["O", 0.5348, 0.9941, 0.4847], ["O", 0.4029, 0.8974, 0.927], ["O", 0.4466, 0.1997, 0.6534], ["O", 0.7505, 0.4325, 0.6458], ["Y", 0.3786, 0.0046, 0.1273], ["O", 0.8687, 0.7696, 0.3774], ["Si", 0.1659, 0.8269, 0.7405], ["Si", 0.8527, 0.5289, 0.6369], ["O", 0.5101, 0.4015, 0.2522], ["Si", 0.2447, 0.4256, 0.407], ["O", 0.1355, 0.8867, 0.6128], ["Si", 0.3296, 0.6339, 0.7522], ["O", 0.3237, 0.0829, 0.5113], ["O", 0.7368, 0.4332, 0.2122], ["O", 0.3771, 0.3731, 0.4419], ["O", 0.7387, 0.0987, 0.9531], ["Y", 0.2606, 0.7208, 0.4995], ["O", 0.3367, 0.8774, 0.4179], ["O", 0.3605, 0.3837, 0.8528], ["Y", 0.3894, 0.7224, 0.0177], ["O", 0.9791, 0.5986, 0.2858], ["O", 0.6277, 0.2744, 0.5226], ["O", 0.7082, 0.5588, 0.9021], ["O", 0.836, 0.3129, 0.928], ["Y", 0.633, 0.1358, 0.669], ["O", 0.4128, 0.0797, 0.3071], ["O", 0.3122, 0.0958, 0.9422], ["Si", 0.6209, 0.36, 0.1755], ["O", 0.0792, 0.7267, 0.7737], ["O", 0.684, 0.7151, 0.7203], ["Si", 0.8241, 0.766, 0.5124], ["O", 0.8142, 0.1598, 0.7592], ["O", 0.0797, 0.7187, 0.4559], ["O", 0.2579, 0.5917, 0.8739], ["Y", 0.9094, 0.0237, 0.8734], ["O", 0.9362, 0.0494, 0.086], ["O", 0.2171, 0.4161, 0.026], ["Y", 0.6001, 0.8154, 0.1847], ["O", 0.6355, 0.2241, 0.2246]]}, "run_times": ["r²SCAN and HSE06 on the channel in our DFT code, 2 runs (3 to 12 atoms): 24 to 45 s each on 16 vCPUs (AMD EPYC, Intel Xeon).", "melt, quench and vibrations of the glass with PET-MAD, 6 runs (110 atoms): 1,613 to 2,934 s each on 4 vCPUs (AMD EPYC).", "r²SCAN relaxation of the glass in our DFT code, 6 runs (110 atoms): 93 to 789 s each on 16 vCPUs (AMD EPYC, Intel Xeon).", "levels of the glass in our DFT code, once with HSE06 and twice with dielectric-dependent PBE0, 6 runs (110 atoms): 239 to 396 s each on 16 vCPUs (AMD EPYC, Intel Xeon).", "melt and quench of the film with PET-MAD, 16 runs (144 atoms): 1,553 to 2,821 s each on 4 vCPUs (AMD EPYC).", "relaxation of the sheet on the film with PET-MAD and D3, 16 runs (180 atoms): 412 to 850 s each on 4 vCPUs (AMD EPYC).", "r²SCAN+rVV10 relaxation of the stack in our DFT code, 16 runs (180 atoms): 55 to 160 s each on 16 vCPUs (AMD EPYC, Intel Xeon)."]}